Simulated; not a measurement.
{"formula": "ZrTiCoIr", "space_group": "F-43m", "property": "magnetic ground state among collinear orders", "method": {"name": "r²SCAN", "program": "dft", "known_error": "On metals of V to Ni other than oxides and halides in our tests, it told rightly whether a magnet has a net moment or is an antiferromagnet in 82 of 96, made strong magnets' net moments 14% too large on average, and gave moments to 13 of 22 that have no magnetic order. Its competing phases and elements may have used any of our builds. Put on one zero, their energies agreed within 0.13 meV per atom in nine of ten, but about one magnetic run in fifty ended in another state."}, "notes": ["The moments are spins alone, and a site's is that within a sphere whose radius is about 0.4 of its atom's shortest bond.", "The values with spin–orbit coupling rest on a further run, with no atom moved and the spins started along c. All the others leave it out.", "The polarisation is averaged over about 0.1 eV.", "Moments that are too large can reverse the polarisation's sign, as they do in iron.", "r²SCAN puts the magnetic metals Cr, Fe and Co too low in energy beside many of their compounds, so one that has been made can seem unstable, most of all where that element is among its competing phases.", "In our tests r²SCAN made most magnetic metals' net moments too large, a few by over half. A weak moment can be several times too large, and even a large one may not be real."], "caution": "Some of these results are doubtful; see the notes after them.", "values": {"magnetic_order": "ferromagnetic", "kind_of_order_is_decided_in_this_method": true, "net_moment_μB_per_formula_unit": 1.75, "magnetisation_T": 0.32, "site_moments_μB": {"Zr": -0.04, "Ti": 0.1, "Co": 1.66, "Ir": 0.2}, "spin_polarisation_at_fermi_level_percent": 59, "with_spin_orbit": {"sizes_of_spin_moments_μB": {"Co": 1.67, "Ir": 0.19}, "net_spin_moment_μB_per_formula_unit": 1.74}, "without_it_on_the_same_k_points": {"sizes_of_spin_moments_μB": {"Co": 1.66, "Ir": 0.2}, "net_spin_moment_μB_per_formula_unit": 1.75}, "list_of_orders": [{"order": "parallel spins", "energy_meV_per_magnetic_atom": 0}, {"order": "spins opposed in half of the Co–Co pairs at 4.48 Å and all at 6.33 Å", "energy_meV_per_magnetic_atom": 15.1}, {"order": "spins opposed in 1/3 of the Co–Co pairs at 4.48 Å and 1/3 at 6.33 Å", "energy_meV_per_magnetic_atom": 18.0}, {"order": "spins opposed in 2/3 of the Co–Co pairs at 4.48 Å and 1/3 at 6.33 Å", "energy_meV_per_magnetic_atom": 29}]}, "structure": {"cell": {"a": 6.329}, "sites": [["Zr", "4a", 0, 0, 0], ["Ti", "4b", 0.5, 0.5, 0.5], ["Co", "4c", 0.25, 0.25, 0.25], ["Ir", "4d", 0.75, 0.75, 0.75]], "relaxed_in": "r²SCAN", "starting_structure": "a calculated one from the Alexandria database"}, "ground_state": {"method": "r²SCAN", "program": "dft", "energy_above_hull_meV_per_atom": 48}, "notes_on_the_results": {"notes": ["By their coarse meshes of k-points, the list's energies can be several meV off.", "This is the lowest state found from six collinear starts. The list's distances and energies, per Co, are from rougher runs with fewer k-points, on the structure relaxed from parallel spins. With the full k-points, and relaxed only where that promised a gain, the best other state lies 13.5 meV per Co higher. The list leaves out further states, from +38 up."]}}